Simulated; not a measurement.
{"formula": "Cu8AgAl4", "space_group": "Pmm2", "property": "plasma frequency and Fermi velocity", "method": {"name": "r²SCAN", "program": "The DFT code and BoltzTraP2 26.3.1", "known_error": "In our tests on 28 metals, its plasma frequencies missed the measured ones by 13% in the median and were mostly too high, most of all in the magnets Fe and FeSn, at 1.7 and 2.6 times the measured."}, "notes": ["BoltzTraP2 interpolated the bands from 1428 irreducible k-points. The sums over the Fermi surface are at 300 K, without spin–orbit coupling. The plasma frequency is Drude's, unscreened. All electrons are taken to have one mean free path λ, which isn't calculated. Correlations that make electrons heavier are left out."], "structure": {"cell": {"a": 2.779, "b": 4.092, "c": 15.149}, "sites": [["Cu", "1a", 0, 0, 0], ["Cu", "1a", 0, 0, 0.2814], ["Cu", "1b", 0, 0.5, 0.098], ["Cu", "1b", 0, 0.5, 0.6778], ["Cu", "1c", 0.5, 0, 0.4206], ["Cu", "1c", 0.5, 0, 0.6902], ["Cu", "1d", 0.5, 0.5, 0.243], ["Cu", "1d", 0.5, 0.5, 0.5329], ["Ag", "1a", 0, 0, 0.8342], ["Al", "1a", 0, 0, 0.5585], ["Al", "1b", 0, 0.5, 0.3877], ["Al", "1c", 0.5, 0, 0.1402], ["Al", "1d", 0.5, 0.5, 0.9474]], "relaxed_in": "r²SCAN", "starting_structure": "a calculated one from the Alexandria database"}, "values": {"plasma_frequency_eV": 5.59, "rms_fermi_velocity_1e5_m_per_s": 8.15, "resistivity_times_mean_free_path_1e-16_ohm_m2": 13.7, "lowest_plasma_frequency_eV": 3.9, "highest_plasma_frequency_eV": 6.81, "resistivity_times_mean_free_path_along_best_axis_1e-16_ohm_m2": 9.98, "resistivity_times_mean_free_path_along_worst_axis_1e-16_ohm_m2": 25.2}, "ground_state": {"method": "r²SCAN", "program": "dft", "energy_above_hull_meV_per_atom": 104, "magnetic_order": "none"}, "notes_on_the_results": {"notes": ["The plasma frequency is 6.81 eV along b, 5.67 along a and 3.90 along c, with a root mean square of 5.59. On their own k-mesh, these sums have 0.24 states per eV and atom at the Fermi level.", "The resistivity times λ is 9.98 × 10⁻¹⁶ Ω m² along b, 12.7 along a and 25.2 along c, with a harmonic mean of 13.7."]}, "run_times": {"this_property": ["r²SCAN single point with band energies, 8 runs (13 atoms, 252 k-points): from 11 s (bands at 100 k-points) to 50 s (bands at 567 k-points) on 16 vCPUs (Intel Xeon), summing to 4.2 min.", "BoltzTraP2, band interpolation and Boltzmann transport, 4 runs (13 atoms, 8 bands): from 8 s (100 irreducible k-points) to 16 s (1,428 irreducible k-points) on 4 vCPUs (AMD EPYC), summing to 41 s.", "Together these used 69 vCPU-minutes."]}}